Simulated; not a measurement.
{"formula": "Ba2LaFe3O9", "space_group": "P-3m1", "property": "magnetic ground state among collinear orders", "method": {"name": "r²SCAN", "program": "dft", "known_error": "On insulators without a U in our tests, it told rightly whether a magnet has a net moment or is an antiferromagnet in 124 of 135, missed measured ordered moments by 0.4 μB on average, and gave an order to 9 of 22 that really have none. Its competing phases and elements may have used any of our builds. Put on one zero, their energies agreed within 0.13 meV per atom in nine of ten, but about one magnetic run in fifty ended in another state."}, "notes": ["The moments are spins alone, and a site's is that within a sphere whose radius is about 0.4 of its atom's shortest bond.", "A label such as Fe1 counts that element's sites, in the structure's order."], "caution": "Some of these results are doubtful; see the notes after them.", "structure": {"cell": {"a": 5.555, "c": 6.801}, "sites": [["Ba", "2d", "1/3", "2/3", 0.3362], ["La", "1a", 0, 0, 0], ["Fe", "1b", 0, 0, 0.5], ["Fe", "2d", "1/3", "2/3", 0.8316], ["O", "3e", 0.5, 0, 0], ["O", "6i", 0.1647, 0.8353, 0.6808]], "relaxed_in": "r²SCAN", "starting_structure": "a calculated one from the Materials Project"}, "values": {"magnetic_order": "antiferromagnetic", "kind_of_order_is_decided_in_this_method": true, "net_moment_μB_per_formula_unit": 0.0, "site_moments_μB": {"Fe1": [3.6, -3.6], "Fe2": [3.54, -3.54, 2.91, -2.91], "O1": [0.09, -0.09], "O2": [0.12, -0.12, 0.0]}, "list_of_orders": [{"order": "the ground state's order (spins opposed in none of the Fe2–Fe2 pairs at 3.92 Å and half of the Fe1–Fe2 pairs at 3.93 Å)", "energy_meV_per_magnetic_atom": -9.9}, {"order": "parallel spins", "energy_meV_per_magnetic_atom": 0}, {"order": "spins opposed in 1/3 of the Fe2–Fe2 pairs at 3.92 Å and 2/3 of the Fe1–Fe2 pairs at 3.93 Å", "energy_meV_per_magnetic_atom": 3.5}, {"order": "spins opposed in all of the Fe2–Fe2 pairs at 3.92 Å and all of the Fe1–Fe2 pairs at 3.93 Å", "energy_meV_per_magnetic_atom": 180}]}, "ground_state": {"method": "r²SCAN", "program": "dft", "energy_above_hull_meV_per_atom": 22}, "notes_on_the_results": {"notes": ["By their coarse meshes of k-points, the list's energies can be several meV off.", "Spins are opposed in half of the Fe1–Fe2 pairs at 3.92 Å and in none of the Fe2–Fe2 pairs at 3.94 Å. The spins form (001) layers 2.3 Å apart, three up and three down. The pairs that O bridges at over 140° are Fe–O–Fe at 3.92 Å (174°), half opposed; and Fe–O–Fe at 3.94 Å (180°), all parallel.", "This is the lowest state found from 11 collinear starts. The list's distances and energies, per Fe, are from rougher runs with fewer k-points, on the structure relaxed from parallel spins. With the two compared states relaxed and with the full k-points, this state lies 61 meV per Fe below parallel spins. The list leaves out further states, from +18.9 up.", "In its magnetic order, a distortion shifts atoms by up to 0.06 Å, which is averaged out in the structure that is given. Before that averaging, half of Fe2 has 6 O (3 at 1.90 and 3 at 1.91 Å) and half has 6 O (3 at 1.93 and 3 at 2.04 Å); Fe1 has 6 O (3 at 1.94 and 3 at 2.07 Å).", "Without a U, the gap in r²SCAN of a compound with moments on an open d shell can be several times too narrow."]}}